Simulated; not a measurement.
{"formula": "Ca2H3B5O11", "space_group": "C2", "property": "effective masses", "method": {"name": "r²SCAN without spin–orbit coupling or phonons, as the bare bands' conductivity masses, averaged over each edge's carriers at 300 K", "program": "The DFT code and BoltzTraP2 26.3.1", "known_error": "We have no test on bands as narrow as its holes', whose masses depend strongly on the functional, and whose real carriers often hop as small polarons, while in our tests the electrons' masses of 12 semiconductors were 8% off HSE06's."}, "notes": ["A carrier's mass is the harmonic mean over directions.", "The distance to the next band is the least at one k-point, among the states within 0.1 eV of the edge.", "Coordinates of k are in the reciprocal axes of the conventional cell.", "The remaining notes are on the crystal's structure and ground state.", "The gap in r²SCAN is typically 20 to 30% too narrow, by our tests."], "structure": {"cell": {"a": 10.096, "b": 7.736, "c": 6.181, "beta": 126.83}, "sites": [["Ca", "4c", 0.2108, 0, 0.9283], ["H", "2a", 0, 0.7306, 0], ["H", "4c", 0.0027, 0.6964, 0.2802], ["B", "2b", 0, 0.3835, 0.5], ["B", "4c", 0.0708, 0.2081, 0.2514], ["B", "4c", 0.23, 0.4679, 0.4787], ["O", "2a", 0, 0.1169, 0], ["O", "4c", 0.0575, 0.289, 0.7445], ["O", "4c", 0.0782, 0.7278, 0.9075], ["O", "4c", 0.1466, 0.0741, 0.468], ["O", "4c", 0.1436, 0.496, 0.5812], ["O", "4c", 0.1944, 0.3366, 0.3036]], "relaxed_in": "r²SCAN", "starting_structure": "a calculated one from the Open Quantum Materials Database"}, "values": {"electron_mass_mₑ": 0.62, "electron_masses_by_direction_mₑ": {"at 23° from the normal to the ab plane": 0.57, "along b": 0.6, "at 4° from [10−1]": 0.69}, "electron_density_of_states_mass_mₑ": 0.61, "effective_density_of_conduction_states_at_300_K_per_cm3": 1.2e+19, "conduction_bottom_at": "Γ", "distance_to_the_next_conduction_band_eV": 1.16, "hole_mass_mₑ": 3.7, "hole_masses_by_direction_mₑ": {"along b": 2.4, "at 16° from c": 4.1, "at 16° from the normal to the bc plane": 7.3}, "hole_density_of_states_mass_mₑ": 4.7, "effective_density_of_valence_states_at_300_K_per_cm3": 2.5e+20, "valence_top_at": "zone-boundary point k = (0, 0, 0.5)", "distance_to_the_next_valence_band_eV": 0.15}, "ground_state": {"method": "r²SCAN", "program": "dft", "energy_above_hull_meV_per_atom": 5, "magnetic_order": "none"}, "run_times": {"this_property": ["r²SCAN single point with band energies, 5 runs (21 atoms, 45 k-points): from 10 s (bands at 147 k-points) to 51 s (bands at 320 k-points) on 16 vCPUs, summing to 2.4 min.", "r²SCAN single point with band energies (21 atoms, 45 k-points, bands at 1 k-point): 8 s on 4 vCPUs (AMD EPYC).", "BoltzTraP2, band interpolation and Boltzmann transport (21 atoms, 5 bands, 496 irreducible k-points): 8 s on 4 vCPUs (AMD EPYC).", "Together these used 39 vCPU-minutes."]}}